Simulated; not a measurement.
{"formula": "SrMgPdGa", "space_group": "R3m", "property": "orbital make-up of the electronic states", "method": {"name": "r²SCAN, with Löwdin's projections of the states", "program": "our DFT code", "known_error": "In our tests on 61 crystals, our DFT code and VASP agreed within 0.05 eV on a centre and 1 point on a share nine times in ten, but another choice of orbitals often changes a share by 10 to 60% of itself, and typically moves a centre by 0.1 eV, or by 0.3 for an early metal's d and 0.7 for a metal's p."}, "notes": ["Our DFT code projects the states on free atoms' orbitals, made orthogonal by Löwdin's method, and our own script averages over energy, so counts and shares are approximate.", "A shell's centre is the mean energy of the middle 80% of its filled states, over all its element's atoms, and its marks are the means around their 10% and 90% points. Its count includes its share of the bonds, so a formally empty shell has one too.", "Energies are from the Fermi level, and states are counted down to −12 eV, or −17 for Ga 4s and Ga 4p. A shell may have gaps between its marks, so its centre is a mean and needn't be a level. Weight in a distant band can pull a mark far out, and the centre too.", "Densities of states are of both spins, and are converged to about 5%, except beside narrow peaks and in dips. Those at the Fermi level are averaged over about 0.1 eV, so beside a steep edge they take in its tail.", "The rest of the states lies in shells that aren't named, such as most elements' outer s, or in no orbital, as between the atoms. Most metals' empty p shells aren't projected on, so their neighbours' counts and shares take in part of that weight.", "The empty d shell of Sr is projected on for the shares, and not for the counts.", "The d shell of Sr is wide enough to take in part of the neighbours' states, so its weight at the Fermi level can be too high."], "caution": "The crystal's structure or ground state is in some doubt; see the notes after the results.", "structure": {"cell": {"a": 4.571, "c": 16.447}, "sites": [["Sr", "3a", 0, 0, 0], ["Mg", "3a", 0, 0, 0.4871], ["Pd", "3a", 0, 0, 0.8167], ["Ga", "3a", 0, 0, 0.1965]], "relaxed_in": "r²SCAN", "starting_structure": "a calculated one from the Alexandria database"}, "values": {"filled_shells": {"Pd 4d": {"electrons_per_atom": 9.6, "centre_eV": -3.06, "lower_mark_eV": -3.9, "upper_mark_eV": -2.2}, "Ga 4s": {"electrons_per_atom": 1.6, "centre_eV": -6.17, "lower_mark_eV": -7.6, "upper_mark_eV": -1.6}, "Ga 4p": {"electrons_per_atom": 3.1, "centre_eV": -1.92, "lower_mark_eV": -4.2, "upper_mark_eV": -0.2}}, "states_at_the_fermi_level_per_eV_per_atom": 0.43, "mean_states_per_eV_per_atom_in_ranges_from_the_fermi_level": {"−1.5 to 0 eV": 0.48, "−0.3 to 0 eV": 0.58, "0 to 0.3 eV": 0.37, "0 to 1.5 eV": 0.46}, "shares_at_the_fermi_level_percent": {"Ga 4p": 52, "Sr 4d": 20, "Pd 4d": 10, "Ga 4s": 2, "the rest": 15}, "states_at_the_fermi_level_per_eV_per_atom_of_its_element": {"Sr 4d": 0.35, "Pd 4d": 0.18, "Ga 4s": 0.042, "Ga 4p": 0.89}}, "ground_state": {"method": "r²SCAN", "program": "our DFT code", "energy_above_hull_meV_per_atom": 70, "magnetic_order": "ferromagnetic"}, "notes_on_the_results": {"notes": ["Within 1.5 eV of the Fermi level the density of states, per eV and atom and averaged over about 0.1 eV, is highest (0.81) at +0.95 eV. It stays above half of that from +0.53 to +1.18 eV. Within 1.5 eV of the Fermi level it is lowest (0.25) at +0.35 eV.", "The remaining notes are on the crystal's structure and ground state.", "DFT often gives a metal weak moments that the real one lacks, so this one's may not be real."]}, "run_times": {"this_property": ["Our DFT code, r²SCAN single point with density of states, 4 runs (4 atoms, 17×17×17 k-mesh for the density of states, spin-polarised): from 30 s (9×9×9 k-mesh) to 75 s (14×14×14 k-mesh) on 16 vCPUs (AMD EPYC), summing to 3.5 min.", "Of these, the runs added for the analysis of the shells (methods run: r²SCAN) used 29 vCPU-minutes.", "Of these, the runs added for the analysis of the Fermi level (methods run: r²SCAN) used 28 vCPU-minutes.", "A calculation may also rest on runs that weren't added for it."]}}